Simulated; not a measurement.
{"formula": "Cs2H2Cl3F", "space_group": "Fmm2", "property": "effective masses", "method": {"name": "r²SCAN+rVV10 without spin–orbit coupling or phonons, as the bare bands' conductivity masses, averaged over each edge's carriers at 300 K", "program": "The DFT code and BoltzTraP2 26.3.1", "known_error": "In our tests against HSE06 with spin–orbit coupling, r²SCAN's mean masses were 8% off for the electrons of 12 semiconductors and 13% off for the holes of nine, which were mostly too light."}, "notes": ["A carrier's mass is the harmonic mean over directions.", "The distance to the next band is the least at one k-point, among the states within 0.1 eV of the edge.", "The remaining notes are on the crystal's structure and ground state.", "The gap of a halide in r²SCAN+rVV10 is typically 25 to 35% too narrow, by our tests."], "values": {"electron_mass_mₑ": 0.49, "electron_masses_by_direction_mₑ": {"along b": 0.46, "along a": 0.49, "along c": 0.52}, "electron_density_of_states_mass_mₑ": 0.48, "effective_density_of_conduction_states_at_300_K_per_cm3": 8.4e+18, "conduction_bottom_at": "Γ", "distance_to_the_next_conduction_band_eV": 0.75, "hole_mass_mₑ": 1.8, "hole_masses_by_direction_mₑ": {"along b": 0.66, "along a": 7.8, "along c": 24}, "hole_density_of_states_mass_mₑ": 4.0, "effective_density_of_valence_states_at_300_K_per_cm3": 2e+20, "valence_top_at": "Γ", "distance_to_the_next_valence_band_eV": 0.27}, "structure": {"cell": {"a": 8.577, "b": 9.856, "c": 10.205}, "sites": [["Cs", "8b", 0.25, 0.25, 0], ["H", "4a", 0, 0, 0.1946], ["H", "4a", 0, 0, 0.7469], ["Cl", "4a", 0, 0, 0.3762], ["Cl", "8c", 0, 0.1569, 0.7498], ["F", "4a", 0, 0, 0.0978]], "relaxed_in": "r²SCAN+rVV10", "starting_structure": "a calculated one from the Open Quantum Materials Database"}, "ground_state": {"method": "r²SCAN+rVV10", "program": "dft", "energy_above_hull_meV_per_atom": 23, "magnetic_order": "none"}, "run_times": {"this_property": ["r²SCAN+rVV10 single point with band energies (8 atoms, 4×4×4 k-mesh, bands at 58 k-points): 17 s on 4 vCPUs (Intel Xeon).", "r²SCAN+rVV10 single point with band energies, 4 runs (8 atoms, 4×4×4 k-mesh): from 7 s to 14 s (both of those: bands at 320 k-points) on 16 vCPUs, summing to 45 s.", "BoltzTraP2, band interpolation and Boltzmann transport (8 atoms, 3 bands, 560 irreducible k-points): 5 s on 4 vCPUs (Intel Xeon).", "Together these used 13 vCPU-minutes."]}}